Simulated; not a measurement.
{"formula": "FeTiO3", "space_group": "R-3", "property": "the elastic constants, and the bulk, shear and Young's moduli", "method": {"name": "small strains, starting from the crystal as relaxed in LDA", "program": "our DFT code", "run_in": "LDA", "as_run": ["Our DFT code strained the relaxed crystal, in LDA."], "in_general": "The cell is strained slightly along each independent direction, its atoms are relaxed, and the elastic constants are read from the stresses, in the ground state's own method and magnetic order. The moduli are Hill's means for a dense polycrystal at 0 K. They say how a perfect crystal gives at first, and nothing of when it yields or breaks. Our DFT code, VASP or ABINIT gives the forces and stresses, and our own scripts fit the constants to them. Outside our DFT code they also relax the atoms, and they correct VASP's stress for its cutoff.", "caveats": ["The ground state's runs didn't search the filling of the open d or f shell, so a state of lower energy, perhaps with a gap, may have been missed."]}, "notes": ["Our DFT code strained the relaxed crystal, in LDA."], "structure": {"cell": {"a": 4.966, "c": 13.698}, "sites": [["Fe", "6c", 0, 0, 0.149], ["Ti", "6c", 0, 0, 0.3515], ["O", "18f", 0.0181, 0.3629, 0.9194]], "relaxed_in": "LDA", "starting_structure": "a measured one from the Crystallography Open Database"}, "values": {"bulk_modulus_in_GPa": 224, "shear_modulus_in_GPa": 76, "Young's_modulus_in_GPa": 204}, "notes_on_the_results": {"notes": ["Elastic constants in GPa (atoms relaxed under strains of about 2%, x along a and y in the plane of a and b): C₁₁ = 355, C₁₂ = 192, C₁₃ = 158, C₃₃ = 301, C₄₄ = 66.1, C₁₄ = −3.5, C₁₅ = 1.7.", "A polycrystal, by Hill's mean: bulk modulus 224 GPa, shear modulus 75.6 GPa, Young's modulus 204 GPa, Poisson's ratio 0.35."]}, "run_times": {"this_calculation": ["Our DFT code, LDA relaxation in a fixed cell for the elastic constants, 5 runs (10 atoms, 14×14×14 k-mesh, spin-polarised): from 36 s (3 steps) to 7.3 min (6 steps) on 16 vCPUs (AMD EPYC), summing to 22 min."]}}